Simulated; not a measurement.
{"formula": "SrAlAs", "space_group": "Pnma", "property": "Bader charges", "method": {"name": "r²SCAN+rVV10, with Bader's analysis of the density", "program": "our DFT code", "known_error": "In our tests on over 100 crystals, our DFT code's and VASP's mean charges of an element differed by 0.01 e in the median, and by about 0.3 e at most, in perchlorates, where our DFT code's match a calculation with all the electrons."}, "notes": ["A Bader charge is not an oxidation state: in a salt it's usually smaller, and in an alloy it also counts how the atoms share the space.", "Our own script averages the atoms' charges, and gives any maximum of the density on a bond between two like atoms of a non-metal or metalloid to those atoms.", "Electrons between the atoms, as in an electride, count as an atom's unless the density has a maximum there."], "caution": "The crystal's structure or ground state is in some doubt; see the notes after the results.", "structure": {"cell": {"a": 7.415, "b": 4.719, "c": 8.899}, "sites": [["Sr", "4c", 0.1288, 0.25, 0.1647], ["Al", "4c", 0.4915, 0.25, 0.924], ["As", "4c", 0.163, 0.25, 0.8207]], "relaxed_in": "r²SCAN+rVV10", "starting_structure": "a calculated one from the Alexandria database"}, "values": {"mean_charges_e": {"Sr": 1.4, "Al": 0.63, "As": -2.03}, "mean_basin_volumes_Å3": {"Sr": 19.7, "Al": 19.1, "As": 39.0}}, "ground_state": {"method": "r²SCAN+rVV10", "program": "our DFT code", "energy_above_hull_meV_per_atom": 62, "magnetic_order": "none"}, "notes_on_the_results": {"notes": ["The remaining notes are on the crystal's structure and ground state.", "The ground state's bands, in r²SCAN+rVV10, touch or overlap only slightly, and that functional can close a real gap."]}, "run_times": {"this_property": ["Our DFT code, r²SCAN+rVV10 single point with Bader charges (12 atoms, 280 k-points): 22 s on 16 vCPUs (Intel Xeon)."]}}